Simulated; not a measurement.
{"formula": "HoAuGe", "space_group": "P6_3mc", "property": "plasma frequency and Fermi velocity", "method": {"name": "r²SCAN", "program": "Our DFT code and BoltzTraP2 26.3.1", "known_error": "In our tests on 28 metals, its plasma frequencies missed the measured ones by 13% in the median and were mostly too high, most of all in the magnets Fe and FeSn, at 1.7 and 2.6 times the measured."}, "notes": ["BoltzTraP2 interpolated the bands from 850 irreducible k-points. The sums over the Fermi surface are at 300 K, without spin–orbit coupling. The plasma frequency is Drude's, unscreened. All electrons are taken to have one mean free path λ, which isn't calculated. Correlations that make electrons heavier are left out.", "The remaining notes are on the crystal's structure and ground state.", "Ho is calculated as trivalent, with its 4f electrons held in the core, so their moment and levels are left out. Its PAW file is pslibrary's, regenerated with an added f projector that was set by agreement with VASP.", "The ground state's values with spin–orbit coupling are our DFT code's without it, plus the changes that VASP finds in r²SCAN, since our DFT code can't add it with our PAW files that hold 4f electrons in the core."], "caution": "Some of these results are doubtful; see the notes after them.", "values": {"plasma_frequency_eV": 1.18, "rms_fermi_velocity_1e5_m_per_s": 3.07, "resistivity_times_mean_free_path_1e-16_ohm_m2": 155, "lowest_plasma_frequency_eV": 0.81, "highest_plasma_frequency_eV": 1.32, "resistivity_times_mean_free_path_along_best_axis_1e-16_ohm_m2": 127, "resistivity_times_mean_free_path_along_worst_axis_1e-16_ohm_m2": 271}, "structure": {"cell": {"a": 4.416, "c": 7.282}, "sites": [["Ho", "2a", 0, 0, 0], ["Au", "2b", "1/3", "2/3", 0.2083], ["Ge", "2b", "1/3", "2/3", 0.7927]], "relaxed_in": "r²SCAN", "starting_structure": "a measured one from the Crystallography Open Database"}, "ground_state": {"method": "r²SCAN", "program": "our DFT code", "energy_above_hull_meV_per_atom": 0, "magnetic_order_without_4f_moments": "none"}, "notes_on_the_results": {"notes": ["The plasma frequency is 1.32 eV in the ab plane and 0.81 along c, with a root mean square of 1.18. On their own k-mesh, these sums have 0.12 states per eV and atom at the Fermi level.", "The resistivity times λ is 127 × 10⁻¹⁶ Ω m² in the ab plane and 271 along c, with a harmonic mean of 155.", "In this method it has few carriers, whose number rests on a slight overlap of the bands, so these figures are only rough.", "The remaining notes are on the crystal's structure and ground state.", "Learned potentials relaxed some other structures of this formula and put them higher, and DFT didn't calculate them, so one may still be lower."]}, "run_times": {"this_property": ["Our DFT code, r²SCAN single point with band energies, 2 runs (6 atoms, 486 k-points): 22 s (bands at 64 k-points) and 23 s (bands at 135 k-points) on 4 vCPUs (AMD EPYC).", "Our DFT code, r²SCAN single point with band energies, 5 runs (6 atoms, 486 k-points): from 11 s (bands at 336 k-points) to 19 s (bands at 320 k-points) on 16 vCPUs (AMD EPYC), summing to 75 s.", "BoltzTraP2, band interpolation and Boltzmann transport, 4 runs (6 atoms, 5 bands): from 3 s (64 irreducible k-points) to 9 s (850 irreducible k-points) on 4 vCPUs (AMD EPYC), summing to 19 s.", "Together these used 24 vCPU-minutes."]}}